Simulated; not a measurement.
{"material": "amorphous As₁₂Ge₈S₈₀", "nominal_atomic_percent": {"As": 12.0, "Ge": 8.0, "S": 80.0}, "how_its_cells_were_made": "A learned potential (a NEP) cooled 6 melts of about 100 atoms (starting temperature 1200 K) at 0.7 K/ps, under 0.3 GPa, and another, PET-MAD, annealed them. VASP, in r²SCAN+rVV10 without spin, then relaxed each glass's atoms and volume at 0 K. The melts were cooled under a load, which was chosen to bring six trial glasses near their measured densities. So fast a quench leaves more disorder than a real glass has, and the composition may really crystallise or unmix.", "cell": "Number 5 of 6. One cell's values scatter about the glass's.", "atoms_in_the_cell": {"As": 12, "Ge": 8, "S": 80}, "structure": {"method": "A learned potential's quench, last relaxed in r²SCAN+rVV10 by our DFT code.", "cubic_cell_side_angstrom": 13.917, "positions_angstrom": {"As": [[2.63, 0.6, 7.6], [1.94, 12.56, 3.42], [0.96, 10.4, 7.25], [3.9, 6.51, 7.67], [3.09, 7.94, 13.72], [9.34, 7.19, 3.42], [3.58, 11.82, 12.08], [11.04, 8.96, 0.34], [11.49, 12.85, 8.44], [7.62, 5.04, 1.23], [4.87, 11.7, 4.97], [6.24, 9.06, 2.86]], "Ge": [[0.94, 6.84, 7.47], [4.83, 8.1, 10.68], [10.4, 6.73, 9.34], [9.25, 1.26, 1.29], [13.55, 10.67, 1.67], [10.96, 4.02, 3.24], [4.76, 0.56, 10.2], [5.85, 5.1, 12.69]], "S": [[3.52, 9.94, 0.89], [4.93, 9.47, 4.64], [13.51, 12.85, 1.09], [6.78, 0.67, 6.6], [0.86, 1.24, 12.05], [10.88, 8.15, 7.68], [9.35, 6.5, 1.24], [2.93, 2.58, 3.72], [2.15, 5.62, 8.87], [10.79, 12.9, 6.28], [11.0, 10.86, 13.0], [12.51, 12.19, 5.33], [6.84, 9.04, 11.23], [11.63, 9.89, 2.41], [4.99, 5.88, 10.78], [13.42, 5.29, 12.46], [4.8, 3.13, 12.73], [10.01, 11.42, 9.43], [2.89, 8.73, 11.64], [9.1, 11.28, 13.78], [7.07, 12.05, 4.6], [1.6, 13.23, 1.27], [2.68, 4.6, 3.66], [0.88, 11.78, 9.1], [9.56, 13.57, 12.01], [8.44, 0.97, 13.1], [2.55, 7.34, 6.01], [7.02, 3.66, 7.61], [4.37, 0.05, 12.33], [0.28, 8.7, 8.57], [4.16, 12.49, 2.96], [10.77, 4.65, 8.56], [12.11, 0.95, 3.02], [4.53, 12.58, 8.98], [11.44, 7.57, 11.15], [13.87, 2.53, 10.72], [1.27, 1.88, 4.75], [7.21, 1.31, 2.23], [1.18, 10.38, 3.22], [7.53, 10.96, 2.94], [12.59, 5.49, 2.79], [5.76, 6.31, 0.63], [4.91, 10.86, 13.66], [1.68, 2.54, 13.45], [7.7, 2.44, 3.92], [12.79, 10.39, 6.26], [0.61, 13.66, 8.3], [8.21, 6.46, 9.73], [5.32, 3.66, 6.58], [13.31, 6.72, 10.99], [5.14, 11.32, 10.49], [4.28, 8.58, 8.57], [11.57, 2.27, 4.51], [7.94, 4.36, 12.98], [9.18, 7.87, 6.53], [0.88, 7.86, 0.35], [13.86, 4.19, 1.72], [7.12, 7.14, 3.89], [6.69, 3.25, 9.65], [8.19, 11.96, 8.59], [2.84, 3.84, 12.43], [12.47, 3.58, 11.79], [8.78, 9.28, 0.46], [8.45, 9.74, 6.15], [12.74, 4.36, 8.04], [13.31, 5.54, 6.45], [6.91, 1.27, 10.03], [0.08, 9.64, 13.6], [9.6, 5.19, 4.53], [1.55, 2.4, 6.71], [3.32, 1.98, 9.29], [11.09, 0.69, 11.05], [5.26, 1.55, 5.76], [8.52, 1.31, 5.33], [10.53, 0.91, 9.08], [10.47, 13.72, 2.5], [7.37, 10.25, 7.85], [7.99, 7.4, 11.57], [1.78, 5.02, 1.82], [10.3, 3.24, 1.22]]}}, "density": {"method": "The volume that VASP's r²SCAN+rVV10 gave after the learned potential's quench.", "known_error": "It was about 4% under the measured density in 32 chalcogenide glasses and films.", "g_per_cm3": 2.49}, "thermal_conductivity": {"method": "Calculated by the harmonic theory of Allen and Feldman, in r²SCAN+rVV10 without spin, by our plane-wave PAW DFT code. That relaxed the cell's atoms again at its volume, to 0.003 eV/Å, and found its force constants by perturbation theory, at 300 eV and Γ. They were interpolated to 4×4×4 wavevectors, with the long-ranged forces of the Born charges. A mode's diffusivity sums its couplings to the others by the heat flux, and we gave that sum's delta function a Gaussian's standard deviation of 0.63 meV, which is four spacings of the lower half of the modes. The modes have Bose–Einstein statistics, and the structure is frozen at every temperature. Anharmonicity, the long free paths of sound waves, any electrons' heat and a film's interfaces are left out.", "known_error": "It usually reads low, and it failed its check on changes. For about 35 chalcogenide glasses and films at room temperature, it gave a median of about 0.75 of the measured value, and 0.6 to 1.15 for eight in ten. Most bulk selenides read about 0.7, as did Ge₂Sb₂Te₅, the best-measured film, while one laboratory's films and two Te-rich glasses mostly read high. It followed the changes among bulk Ge–Ga–Se glasses, but among like tellurides it did worse than assuming none. Other temperatures are unchecked, and many such glasses soften or crystallise below 600 K.", "at_300_k_w_per_m_k": 0.159, "along_x_y_and_z_at_300_k_w_per_m_k": [0.181, 0.157, 0.14], "by_temperature_w_per_m_k": {"100 K": 0.137, "150 K": 0.149, "200 K": 0.154, "250 K": 0.157, "300 K": 0.159, "400 K": 0.161, "500 K": 0.162, "600 K": 0.162}}, "dielectric_response": {"method": "Perturbation theory in r²SCAN+rVV10 by our DFT code, on one shifted k-point, with the ions' part from the harmonic modes at Γ. One soft mode can dominate that part in a cell.", "known_error": "These weren't checked against measurements, and defect levels in a quenched cell's gap can inflate them. In 99 chalcogenide cells the electronic constant was a median 6% above that of a method in VASP, and the static one 9%.", "electronic_dielectric_constant": 5.08, "static_dielectric_constant": 6.3, "mean_born_charges_e": {"As": 1.76, "Ge": 2.58, "S": -0.52}}, "run_times": ["r²SCAN+rVV10 relaxation, perturbation theory with a field and Allen–Feldman sums in our DFT code (100 atoms): 560 s on 16 vCPUs (AMD EPYC)."]}